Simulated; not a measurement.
{"formula": "Ta4BTe5", "space_group": "C2/m", "property": "optical response and colour of a metal", "method": {"name": "r²SCAN", "program": "dft", "known_error": "In our tests on 21 metals, its reflectance near 633 nm missed the measured one by 4 percentage points in the median, but by 19 to 28 in copper, TiN and AuAl₂, and in an earlier test by 38 in VN."}, "notes": ["The spectrum is that of independent particles, without local fields or spin–orbit coupling. The free electrons' damping isn't calculated, but taken as 0.1 eV. The transitions between bands are smeared by 0.1 eV, and their lifetimes, which would smooth peaks and dips, are left out.", "A reflectance is a flat surface's at normal incidence, and the colour is that of its mirror reflection in daylight. They and ε are means over polarisations. The film is free-standing and has that mean ε, and the sunlight is AM1.5G. The sphere is far smaller than the wavelength, and a value for a range is a mean over photon energy. The dip is the lowest clear local minimum from 390 to 750 nm, and its place is only rough.", "The lowest plasmon is taken as the first energy at which ε₁ rises through zero with an ε₂ under 2, or under 5 if that zero is sharp. The strongest peak of energy loss can lie far higher. Over 8 eV ε₁ often grazes zero, so the plasmon can be many eV wide, and another zero could have counted. Its energy hasn't been tested against measurement."], "structure": {"cell": {"a": 17.047, "b": 3.593, "c": 7.75, "beta": 103.13}, "sites": [["Ta", "4i", 0.1309, 0, 0.0671], ["Ta", "4i", 0.497, 0, 0.1879], ["B", "2a", 0, 0, 0], ["Te", "2c", 0, 0, 0.5], ["Te", "4i", 0.3285, 0, 0.1723], ["Te", "4i", 0.3396, 0, 0.6553]], "relaxed_in": "r²SCAN", "starting_structure": "a calculated one from the Alexandria database"}, "values": {"unscreened_plasma_energy_of_free_electrons_eV": 2.41, "least_unscreened_plasma_energy_over_polarisations_eV": 1.2, "polarisation_of_plasmon_and_onset": "in the direction in which the crystal conducts best", "lowest_plasmon_eV": 19.29, "interband_onset_eV": null, "reflectance_percent": {"450 nm": 39, "550 nm": 39, "633 nm": 42, "650 nm": 42}, "permittivity_at_633_nm": {"ε1": 7.6, "ε2": 13}, "dip_in_reflectance": {"wavelength_nm": 420, "reflectance_percent": 38}, "interband_ε2": {"0.5 eV": 21, "0.75 eV": 18, "1 eV": 15, "1.25 eV": 17, "1.5 eV": 16, "2 eV": 13, "3 eV": 11, "5 eV": 11}, "colour_CIELAB": {"L*": 69, "a*": 1, "b*": 1, "C*": 2}, "sunlight_absorbed_by_an_opaque_piece_percent": 55, "daylight_through_a_10_nm_film_percent": 35, "width_of_hyperbolic_range_eV": 0.23, "absorption_of_a_small_sphere_in_water_um2_per_um3": {"400 to 700 nm": 12, "700 to 1350 nm": 6.1}, "mean_interband_ε2_from_800_to_2500_nm": 17}, "ground_state": {"method": "r²SCAN", "program": "dft", "energy_above_hull_meV_per_atom": 41, "magnetic_order": "none"}, "notes_on_the_results": {"notes": ["The free electrons' plasma energy is 2.41 eV (3.8 along b, 1.3 nearly perpendicular to the bc plane and 1.2 at 4° from c). The plasmon is given for light polarised in the direction in which the crystal conducts best. That polarisation's ε₁ first rises through zero at 1.43 eV, but with an ε₂ of 13 that is too damped to count as a plasmon. The lowest zero that is sharp, or has little loss, is the plasmon at 19.29 eV.", "Up to 8 eV, the mean ε₂ of the transitions between bands has a local peak of 14 at 4.0 eV. For light polarised in the direction in which the crystal conducts best, the ε₂ of the transitions between bands is already over 1 at 0.3 eV, the lowest energy that is looked at, so no onset is given. A clear window, in which it stays under 1 just above the plasmon, is looked for only where the plasmon lies under 5 eV.", "At 633 nm, depending on the polarisation, the reflectance runs from 39 to 45%, a contrast of 6 points.", "The absorption of a small sphere of it in water has no strong, clear peak between 0.5 and 5 eV, but rises to 43 μm² per μm³ by 5 eV. The sphere's plasmon needs ε₁ near −3.5 and a small ε₂.", "From 0.36 eV to 0.59 eV the crystal is hyperbolic: ε₁ is negative for one polarisation and positive for another, and in both larger in size than ε₂. The loss matters least at 0.44 eV, where ε is −70 + 58i along b and 20 + 14i nearly perpendicular to the ab plane. Its lower end is set by the positive ε₁, and just beyond it ε is 16 + 16i nearly perpendicular to the ab plane. Its upper end is set by the negative ε₁, and just beyond it ε is −33 + 34i along b."]}, "run_times": {"this_property": ["r²SCAN single point with independent-particle optics (10 atoms, 288 k-points, 144-point k-mesh for the optics, 154 bands, k·p interpolation between the k-points): 57 s on 16 vCPUs (AMD EPYC)."]}}